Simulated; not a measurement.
{"formula": "Zn4Ga3", "space_group": "Immm", "property": "relaxed structure and formation energy", "method": {"name": "r²SCAN", "program": "dft", "known_error": "On alloys and other crystals with few anions or none in our tests, it missed measured formation enthalpies by 0.05 eV per atom and volumes by 1.5% on average. Its competing phases and elements may have used any of our builds. Put on one zero, their energies agreed within 0.13 meV per atom in nine of ten, but about one magnetic run in fifty ended in another state."}, "notes": ["A learned potential took the relaxation's first steps, and DFT finished it. No distortion of lower symmetry was looked for, except any that an order of spins or orbitals brings, so the crystal may be unstable against one.", "The hull is built from a list of measured and predicted phases of these elements, in the same method. Most of those were relaxed by a learned potential and then loosely by DFT, which in a few left the potential's cell as it was.", "The states at the Fermi level are averaged over about 0.1 eV.", "A label such as Zn1 counts that element's sites, in the structure's order.", "The formation energy is relative to hcp Zn and α-Ga.", "Our list of phases has no other structure of this formula, so none was compared."], "caution": "Some of these results are doubtful; see the notes after them.", "structure": {"cell": {"a": 2.783, "b": 3.95, "c": 19.884}, "sites": [["Zn", "4i", 0, 0, 0.2839], ["Zn", "4i", 0, 0, 0.4273], ["Ga", "2a", 0, 0, 0], ["Ga", "4i", 0, 0, 0.145]], "relaxed_in": "r²SCAN", "before_relaxation": {"source": "a calculated one from the Alexandria database", "space_group": "Immm", "cell": {"a": 2.785, "b": 3.899, "c": 21.364}, "sites": [["Zn", "4i", 0, 0, 0.2825], ["Zn", "4i", 0, 0, 0.4273], ["Ga", "2a", 0, 0, 0], ["Ga", "4i", 0, 0, 0.1449]]}}, "values": {"formation_energy_eV_per_atom": 0.09, "energy_above_hull_meV_per_atom": 90, "cohesive_energy_eV_per_atom": 1.97, "band_gap_eV": 0.0, "states_at_fermi_level_per_eV_per_atom": 0.31, "unenhanced_sommerfeld_coefficient_mJ_per_K2_per_mol_of_atoms": 0.73, "density_g_per_cm3": 7.15, "volume_Å3_per_atom": 15.61, "magnetic_order": "none", "dimensions_of_bonding": 3, "is_polar": false, "nearest_neighbours_Å": {"Zn–Ga": 2.76, "Zn–Zn": 2.77, "Ga–Ga": 2.78}, "neighbours": {"Zn1": "5 Ga (1 at 2.76 and 4 at 2.80 Å) and 7 Zn (4 at 2.77, 2 at 2.78 and 1 at 2.85 Å) [cuboctahedron]", "Zn2": "4 Zn (2 at 2.78, 1 at 2.85 and 1 at 2.89 Å) and 8 Ga (4 at 2.81 and 4 at 2.82 Å) [cuboctahedron]", "Ga1": "4 Ga (2 at 2.78 and 2 at 2.88 Å) and 8 Zn at 2.82 Å [cuboctahedron]", "Ga2": "9 Zn (1 at 2.76, 4 at 2.80 and 4 at 2.81 Å) and 3 Ga (2 at 2.78 and 1 at 2.88 Å) [cuboctahedron]"}, "lowest_mixture_of_other_formulas": [{"formula": "Zn", "share_of_atoms": 0.571}, {"formula": "Ga", "share_of_atoms": 0.429}], "energy_above_that_mixture_meV_per_atom": 90}, "notes_on_the_results": {"notes": ["In a separate calculation of its elastic constants at 0 K, a strain lowered the structure's energy, so it came out mechanically unstable. These values are for it undistorted.", "The relaxed crystal is itself among the listed phases, one from Alexandria.", "No lower state came from starting with parallel spins."]}, "run_times": {"relaxation_and_ground_state": ["The learned potential PET-MAD, first guess at the structure, which DFT may not use (7 atoms): 11 s on 4 vCPUs (AMD EPYC).", "r²SCAN single point, 5 runs (7 atoms): from 7 s (320 k-points, light settings) to 17 s (320 k-points, spin-polarised, light settings) on 4 vCPUs (AMD EPYC), summing to 60 s.", "r²SCAN relaxation, 2 runs (7 atoms): 10 s (392 k-points, 7 steps) and 14 s (800 k-points, 9 steps) on 16 vCPUs (AMD EPYC).", "r²SCAN single point with band energies (7 atoms, 392 k-points, bands at 392 k-points): 7 s on 16 vCPUs (AMD EPYC).", "Together these used 13 vCPU-minutes."]}}